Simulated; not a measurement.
{"formula": "Th(AsO4)Cl", "space_group": "C2/m", "property": "relaxed structure and formation energy", "method": {"name": "r²SCAN", "program": "our DFT code", "known_error": "On oxides and halides in our tests, it missed measured formation enthalpies by 0.07 eV per atom and volumes by 1% on average. Its competing phases and elements may have used any of our builds. Put on one zero, their energies agreed within 0.13 meV per atom in nine of ten, but about one magnetic run in fifty ended in another state."}, "notes": ["A learned potential took the relaxation's first steps, and DFT finished it. No distortion of lower symmetry was looked for, except any that an order of spins or orbitals brings, so the crystal may be unstable against one.", "The values with spin–orbit coupling rest on a further run, with no atom moved. All the others leave it out. In our tests on ThN and ThTe, the coupling raised the formation energy by 0.01 eV per atom in our DFT code, but by 0.06 and 0.03 in VASP.", "The hull is built from a list of measured and predicted phases of these elements, in the same method. Most of those were relaxed by a learned potential and then loosely by DFT, which in a few left the potential's cell as it was.", "In our tests the cohesive energies of Th to Cm missed by up to 1 eV per atom.", "A label such as O1 counts that element's sites, in the structure's order.", "The formation energy is relative to fcc Th, black As (not its usual form), O₂ molecules and Cl₂ molecules.", "Our list of phases has no other structure of this formula, so none was compared.", "Thorium has no stable isotope, so this crystal is radioactive.", "The gap in r²SCAN is typically 20 to 30% too narrow, by our tests."], "structure": {"cell": {"a": 10.189, "b": 7.197, "c": 6.812, "beta": 105.19}, "sites": [["Th", "4i", 0.236, 0, 0.1422], ["As", "4i", 0.3636, 0, 0.7325], ["O", "4i", 0.2829, 0, 0.4865], ["O", "4i", 0.4686, 0, 0.229], ["O", "8j", 0.1899, 0.3205, 0.1431], ["Cl", "4i", 0.0209, 0, 0.7674]], "relaxed_in": "r²SCAN", "before_relaxation": {"source": "a calculated one from the Alexandria database", "space_group": "C2/m", "cell": {"a": 10.266, "b": 7.271, "c": 6.887, "beta": 105.46}, "sites": [["Th", "4i", 0.2354, 0, 0.1407], ["As", "4i", 0.3626, 0, 0.7313], ["O", "4i", 0.2827, 0, 0.4821], ["O", "4i", 0.4672, 0, 0.2267], ["O", "8j", 0.1928, 0.3196, 0.1443], ["Cl", "4i", 0.019, 0, 0.7709]]}}, "values": {"formation_energy_eV_per_atom": -2.537, "energy_above_hull_meV_per_atom": 0, "cohesive_energy_eV_per_atom": 5.6, "band_gap_eV": 4.58, "gap_is_direct": true, "least_direct_gap_eV": 4.58, "density_g_per_cm3": 5.6, "volume_Å3_per_atom": 17.22, "magnetic_order": "none", "formation_energy_with_spin_orbit_eV_per_atom": -2.537, "band_gap_with_spin_orbit_eV": 4.6, "least_direct_gap_with_spin_orbit_eV": 4.6, "dimensions_of_bonding": 3, "is_polar": false, "nearest_neighbours_Å": {"As–O": 1.66, "Th–O": 2.27, "Th–Cl": 2.84}, "neighbours": {"Th": "6 O at 2.27 to 2.60 Å and 2 Cl at 2.84 and 2.90 Å", "As": "4 O (2 at 1.66 and 2 at 1.71 Å) [AsO₄ tetrahedron, angles 98 to 112°]", "O1": "1 As at 1.66 Å and 1 Th at 2.27 Å", "O2": "1 As at 1.66 Å and 1 Th at 2.29 Å", "O3": "1 As at 1.71 Å and 2 Th at 2.35 and 2.60 Å", "Cl": "2 Th at 2.84 and 2.90 Å (110° apart)"}, "lowest_mixture_of_other_formulas": [{"formula": "Th4(As2O7)(AsO4)4", "space_group": "Pmc2_1", "share_of_atoms": 0.786, "formation_energy_eV_per_atom": -2.388, "structure_is_by_analogy": true}, {"formula": "ThCl4", "space_group": "I4_1/a", "share_of_atoms": 0.119, "formation_energy_eV_per_atom": -2.521, "structure_is_from": "the Materials Project"}, {"formula": "ThOCl2", "space_group": "Pbam", "share_of_atoms": 0.095, "formation_energy_eV_per_atom": -3.188, "structure_is_by_analogy": true}], "energy_above_that_mixture_meV_per_atom": -57}, "notes_on_the_results": {"notes": ["Through its 6 O and 2 Cl, Th shares edges with 3 Th and 1 As, and corners with 4 As. Through its 4 O, As shares an edge with 1 Th, and corners with 4 Th.", "The relaxed crystal is itself among the listed phases, one from Alexandria.", "No moments survive from a start with parallel spins.", "The band gap is direct, at Γ."]}, "run_times": {"relaxation_and_ground_state": ["The learned potential PET-MAD, first guess at the structure, which DFT may not use (14 atoms): 22 s on 4 vCPUs (AMD EPYC).", "Our DFT code, r²SCAN single point, 2 runs (14 atoms): 10 s (24 k-points) and 15 s (48 k-points, spin-polarised) on 4 vCPUs (Intel Xeon).", "Our DFT code, r²SCAN single point (14 atoms, 180 k-points): 8 s on 16 vCPUs (AMD EPYC).", "Our DFT code, r²SCAN relaxation (14 atoms, 48 k-points, 6 steps): 8 s on 16 vCPUs (AMD EPYC).", "Our DFT code, r²SCAN single point with band energies (14 atoms, 48 k-points, bands at 106 k-points): 7 s on 16 vCPUs (AMD EPYC).", "Our DFT code, r²SCAN single point with band energies (14 atoms, 48 k-points, bands at 44 k-points): 14 s on 4 vCPUs (AMD EPYC).", "Our DFT code, r²SCAN+SOC single point with band energies (14 atoms, 24 k-points, bands at 10 k-points): 7 s on 16 vCPUs (AMD EPYC).", "Together these used 12 vCPU-minutes."]}}